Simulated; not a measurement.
{"formula": "Li2SrPbSb2", "space_group": "P-3m1", "property": "Mössbauer parameters", "of": {"nucleus": "121Sb"}, "method": {"name": "r²SCAN+rVV10", "program": "dft", "known_error": "In our tests its isomer shifts missed 16 measured ones by 0.5 mm/s on average, and its quadrupole couplings missed 83 measured ones of various elements, three of them Sb's, by 10% in the median."}, "notes": ["The parameters are for atoms at rest. Velocities are for the γ ray of 37.13 keV. The coupling is eQVzz, for the ground level's tabulated quadrupole moment Q of −543 mb (Stone, IAEA, INDC(NDS)-0833, 2021).", "The isomer shift is against InSb, from the density at the nucleus by a straight line that is fitted to the measured shifts of 16 sites. In our tests that line put InSb itself at +0.47 mm/s, and not at zero. How well it ranks similar crystals hasn't been tested.", "Spin–orbit coupling is left out, which can move the gradients at and beside Pb and Sb. In our tests it moved some heavy elements' by next to nothing, and Bi's in Bi₂Se₃ by over half.", "The remaining notes are on the crystal's structure and ground state.", "The ground state's two gaps alone don't show whether spin–orbit coupling has inverted the bands.", "Without spin–orbit coupling, the gap in r²SCAN+rVV10 of a compound of Pb, Bi or Po can be far wider than the real one, as it is in PbTe and Bi₂Te₃.", "With spin–orbit coupling a gap in r²SCAN+rVV10 is usually too narrow, unless the bands are inverted, so it needn't be nearer the real one than the gap without."], "values": {"sites": {"Sb": {"isomer_shift_mm_per_s": 0.67, "quadrupole_coupling_mm_per_s": -0.96, "Vzz_1e21_V_per_m2": 2.18, "asymmetry": 0, "Vzz_axis": "along c (towards a neighbouring Li)"}}}, "structure": {"cell": {"a": 4.834, "c": 7.813}, "sites": [["Li", "2d", "1/3", "2/3", 0.3387], ["Sr", "1a", 0, 0, 0], ["Pb", "1b", 0, 0, 0.5], ["Sb", "2d", "1/3", "2/3", 0.7454]], "relaxed_in": "r²SCAN+rVV10", "starting_structure": "a calculated one from the Alexandria database"}, "ground_state": {"method": "r²SCAN+rVV10", "program": "dft", "energy_above_hull_meV_per_atom": 10, "magnetic_order": "none"}, "notes_on_the_results": {"notes": ["By Löwdin's projections, Sb's valence shell holds 1.59 s and 4.07 p electrons, of which the p orbital along the axis of Vzz holds 1.35 electrons, and the two across it 1.36 each on average. These counts move charge from anions to cations, so they compare only between sites with like neighbours, and to about 0.03 electron. In our tests an imbalance of under 0.2 electron followed the gradient poorly. In a few test crystals an s electron was worth about −19 mm/s of shift, and a p electron +1."]}, "run_times": {"this_property": ["r²SCAN+rVV10 single point with electric field gradients (6 atoms, 288 k-points): 17 s on 4 vCPUs (Intel Xeon).", "r²SCAN+rVV10 single point (6 atoms, 288 k-points): 18 s on 4 vCPUs (Intel Xeon).", "Together these used 2.3 vCPU-minutes."]}}